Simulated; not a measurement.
{"formula": "CaCrO(PO4)", "space_group": "C2/c", "property": "orbital make-up of the electronic states", "method": {"name": "r²SCAN+U (U = 1 eV on Cr), with Löwdin's projections of the states", "program": "our DFT code", "known_error": "In our tests on eleven compounds of Cr to Ni, VASP's U, which acts on other orbitals than our DFT code's, gave the d states 1 to 9 points more of the valence edge, in one made the lowest empty state another band's, and moved the d states' centre up by up to 0.4 eV and the anion's p down by up to 0.6 in the five where those were compared, while another choice of orbitals often changes a share by 10 to 60% of itself."}, "notes": ["Our DFT code projects the states on free atoms' orbitals, made orthogonal by Löwdin's method, and our own script averages over energy, so counts and shares are approximate.", "A shell's centre is the mean energy of the middle 80% of its filled states, over all its element's atoms, and its marks are the means around their 10% and 90% points. Its count includes its share of the bonds, so a formally empty shell has one too.", "What a shell has below the lowest energy that is counted, as in the 2s bands of N, O and F, is left out, so its count can be short.", "Energies are from the valence-band top, and states are counted down to −12 eV. A shell may have gaps between its marks, so its centre is a mean and needn't be a level. Weight in a distant band can pull a mark far out, and the centre too.", "The U lowers the filled states of the shell that it acts on and raises the empty ones, so these figures depend on its size.", "The shares of the highest filled and the lowest empty state are means over any states that are degenerate with them. Those within 0.3 eV can differ, since a flatter band nearby can outweigh that state.", "The rest of the states lies in shells that aren't named, such as most elements' outer s, or in no orbital, as between the atoms. Most metals' empty p shells aren't projected on, so their neighbours' counts and shares take in part of that weight.", "The empty d shell of Ca is projected on for the shares, and not for the counts.", "The d shell of Ca is wide enough to take in part of the neighbours' states, so its weight in the filled states can be too high.", "The remaining notes are on the crystal's structure and ground state.", "In our tests on oxides, the gap in r²SCAN with a U missed measured ones by 0.5 eV on average, and was about as often too wide as too narrow.", "r²SCAN+U can choose the wrong magnetic order, or give one to a crystal that really has none."], "structure": {"cell": {"a": 6.556, "b": 8.622, "c": 6.942, "beta": 113.75}, "sites": [["Ca", "4e", 0, 0.3284, 0.25], ["Cr", "4a", 0, 0, 0], ["P", "4e", 0, 0.6813, 0.25], ["O", "4e", 0, 0.0785, 0.25], ["O", "8f", 0.1035, 0.2164, 0.6292], ["O", "8f", 0.1741, 0.4265, 0.9106]], "relaxed_in": "r²SCAN+U (U = 1 eV on Cr)", "starting_structure": "a calculated one from the Alexandria database"}, "values": {"filled_shells": {"Cr 3d": {"electrons_per_atom": 4.1, "centre_eV": -2.75, "lower_mark_eV": -6.1, "upper_mark_eV": -0.3}, "P 3p": {"electrons_per_atom": 1.0, "centre_eV": -7.49, "lower_mark_eV": -8.1, "upper_mark_eV": -5.0}, "O 2p": {"electrons_per_atom": 5.1, "centre_eV": -4.7, "lower_mark_eV": -8.1, "upper_mark_eV": -2.1}}, "shares_within_0.3_eV_of_the_valence_band_top_percent": {"O 2p": 49, "Cr 3d": 46, "Ca 3d": 2, "the rest": 3}, "shares_within_0.3_eV_of_the_conduction_band_bottom_percent": {"Cr 3d": 76, "O 2p": 13, "P 3p": 2, "the rest": 10}, "shares_of_the_highest_filled_state_percent": {"O 2p": 54, "Cr 3d": 40, "Ca 3d": 2, "the rest": 3}, "shares_of_the_lowest_empty_state_percent": {"Cr 3d": 76, "O 2p": 11, "P 3p": 2, "the rest": 11}}, "ground_state": {"method": "r²SCAN+U", "program": "our DFT code", "energy_above_hull_meV_per_atom": 65, "magnetic_order": "antiferromagnetic"}, "run_times": {"this_property": ["Our DFT code, r²SCAN+U single point with density of states, 2 runs (32 atoms, 48 k-points, 567-point k-mesh for the density of states, spin-polarised): 83 to 91 s each on 16 vCPUs (AMD EPYC).", "Of these, the runs added for the analysis of the shells (methods run: r²SCAN+U) used 24 vCPU-minutes.", "Of these, the runs added for the analysis of the band edges (methods run: r²SCAN+U) used 22 vCPU-minutes.", "A calculation may also rest on runs that weren't added for it."]}}